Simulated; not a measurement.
{"formula": "Sr3Pt3In", "space_group": "C2/m", "property": "relaxed structure and formation energy", "method": {"name": "r²SCAN", "program": "our DFT code", "known_error": "On alloys and other crystals with few anions or none in our tests, it missed measured formation enthalpies by 0.05 eV per atom and volumes by 1.5% on average. Its competing phases and elements may have used any of our builds. Put on one zero, their energies agreed within 0.13 meV per atom in nine of ten, but about one magnetic run in fifty ended in another state."}, "notes": ["A learned potential took the relaxation's first steps, and DFT finished it. No distortion of lower symmetry was looked for, except any that an order of spins or orbitals brings, so the crystal may be unstable against one.", "The values with spin–orbit coupling rest on a further run, with no atom moved. All the others leave it out. In our tests on six compounds, our DFT code and VASP differed by 0.01 eV per atom on average in the coupling's effect on the formation energy.", "The hull is built from a list of measured and predicted phases of these elements, in the same method. Most of those were relaxed by a learned potential and then loosely by DFT, which in a few left the potential's cell as it was.", "In our tests the cohesive energies of 22 transition metals missed by 0.4 eV per atom on average, and a compound carries its elements' errors in proportion.", "The states at the Fermi level are averaged over about 0.1 eV.", "A label such as Sr1 counts that element's sites, in the structure's order.", "The formation energy is relative to fcc Sr (ferromagnetic in r²SCAN, unlike the real metal; the moments lower that metal by about 8 meV per Sr atom), fcc Pt and tetragonal In.", "Our list of phases has no other structure of this formula, so none was compared."], "structure": {"cell": {"a": 11.695, "b": 4.436, "c": 15.128, "beta": 110.98}, "sites": [["Sr", "4i", 0.0124, 0, 0.3737], ["Sr", "4i", 0.1051, 0, 0.9258], ["Sr", "4i", 0.2377, 0, 0.2224], ["Pt", "4i", 0.3771, 0, 0.4591], ["Pt", "4i", 0.3925, 0, 0.9229], ["Pt", "4i", 0.4549, 0, 0.7651], ["In", "4i", 0.2655, 0, 0.5928]], "relaxed_in": "r²SCAN", "before_relaxation": {"source": "a calculated one from the Alexandria database", "space_group": "C2/m", "cell": {"a": 11.739, "b": 4.484, "c": 15.174, "beta": 110.79}, "sites": [["Sr", "4i", 0.0127, 0, 0.374], ["Sr", "4i", 0.1055, 0, 0.9256], ["Sr", "4i", 0.2378, 0, 0.2225], ["Pt", "4i", 0.3776, 0, 0.4582], ["Pt", "4i", 0.3925, 0, 0.923], ["Pt", "4i", 0.4565, 0, 0.765], ["In", "4i", 0.2657, 0, 0.5929]]}}, "values": {"formation_energy_eV_per_atom": -0.862, "energy_above_hull_meV_per_atom": 53, "cohesive_energy_eV_per_atom": 4.41, "band_gap_eV": 0.0, "states_at_fermi_level_per_eV_per_atom": 0.36, "unenhanced_sommerfeld_coefficient_mJ_per_K2_per_mol_of_atoms": 0.85, "density_g_per_cm3": 8.73, "volume_Å3_per_atom": 26.17, "magnetic_order": "none", "formation_energy_with_spin_orbit_eV_per_atom": -0.819, "band_gap_with_spin_orbit_eV": 0.0, "states_at_fermi_level_with_spin_orbit_per_eV_per_atom": 0.37, "dimensions_of_bonding": 3, "is_polar": false, "nearest_neighbours_Å": {"Pt–Pt": 2.69, "Pt–In": 2.72, "Sr–Pt": 3.11}, "neighbours": {"Sr1": "6 Pt (2 at 3.17, 2 at 3.25 and 2 at 3.26 Å), 4 In (2 at 3.31, 1 at 3.46 and 1 at 3.57 Å) and 3 Sr (2 at 3.90 and 1 at 3.93 Å)", "Sr2": "7 Pt at 3.18 to 3.38 Å and 6 Sr at 3.83 to 4.03 Å", "Sr3": "6 Pt at 3.11 to 3.53 Å, 2 In at 3.58 Å and 6 Sr at 3.83 to 4.06 Å", "Pt1": "1 Pt at 2.69 Å, 3 In (2 at 2.72 and 1 at 2.77 Å) and 5 Sr (2 at 3.25, 2 at 3.26 and 1 at 3.36 Å)", "Pt2": "2 Pt at 2.74 and 2.75 Å (107° apart) and 7 Sr at 3.11 to 3.38 Å", "Pt3": "1 Pt at 2.74 Å, 1 In at 2.75 Å (Pt–Pt–In 117°) and 7 Sr at 3.17 to 3.53 Å", "In": "4 Pt (2 at 2.72, 1 at 2.75 and 1 at 2.77 Å), 6 Sr at 3.31 to 3.58 Å and 2 In at 3.49 Å"}, "lowest_mixture_of_other_formulas": [{"formula": "Sr2Pt2In", "space_group": "C2/c", "share_of_atoms": 0.714, "formation_energy_eV_per_atom": -0.92, "structure_is_from": "the Materials Project"}, {"formula": "SrPt", "space_group": "P6_3/mmc", "share_of_atoms": 0.286, "formation_energy_eV_per_atom": -0.902, "structure_is_by_analogy": true}], "energy_above_that_mixture_meV_per_atom": 53}, "notes_on_the_results": {"notes": ["No lower state came from starting with parallel spins."]}, "run_times": {"relaxation_and_ground_state": ["The learned potential PET-MAD, first guess at the structure, which DFT may not use (14 atoms): 11 s on 4 vCPUs (AMD EPYC).", "Our DFT code, r²SCAN single point, 2 runs (14 atoms): 17 s (108 k-points, light settings) and 20 s (30 k-points, spin-polarised) on 4 vCPUs (AMD EPYC).", "Our DFT code, r²SCAN single point, 3 runs (14 atoms): from 14 s (108 k-points, spin-polarised, light settings) to 19 s (288 k-points) on 16 vCPUs (AMD EPYC), summing to 47 s.", "Our DFT code, r²SCAN relaxation (14 atoms, 120 k-points, 5 steps): 16 s on 16 vCPUs (AMD EPYC).", "Our DFT code, r²SCAN single point with band energies (14 atoms, 144 k-points, bands at 215 k-points): 42 s on 16 vCPUs (AMD EPYC).", "Our DFT code, r²SCAN single point with density of states (14 atoms, 64 k-points, 512-point k-mesh for the density of states): 18 s on 16 vCPUs (AMD EPYC).", "Our DFT code, r²SCAN+SOC single point with density of states (14 atoms, 64 k-points, 512-point k-mesh for the density of states): 85 s on 16 vCPUs (AMD EPYC).", "Together these used 59 vCPU-minutes."]}}